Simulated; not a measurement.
{"formula": "GeS2", "space_group": "Fdd2", "property": "refractive index and optical absorption", "method": {"name": "r²SCAN+rVV10 by independent particles, moved to HSE06's gap, without excitons, local fields, phonons or spin–orbit coupling", "program": "dft", "known_error": "In our tests on 54 crystals with direct gaps over 1.2 eV, it missed the refractive index measured below the gap by 3% on average, while Abbe numbers were about a quarter too high, and absorption near the edge was often only half the measured."}, "notes": ["The onsets share the error of HSE06's gap. In our tests on 150 semiconductors to which it gave 1 to 4 eV, HSE06 missed the measured gap by 0.3 eV on average, and was up to about 1 eV too narrow in ionic ones.", "Coordinates of k are in the reciprocal axes of the conventional cell.", "The remaining notes are on the crystal's structure and ground state.", "The gap in r²SCAN+rVV10 is typically 20 to 30% too narrow, by our tests."], "values": {"refractive_index_at_long_wavelengths": 2.26, "electronic_permittivity": 5.1, "refractive_index_at_589_nm": 2.36, "refractive_index_at_589_nm_by_polarisation": {"along a": 2.38, "along b": 2.38, "along c": 2.32}, "birefringence_at_long_wavelengths": 0.052, "birefringence_at_589_nm": 0.064, "abbe_number": 17, "onset_of_direct_absorption_at_1_per_μm_eV": 3.62, "onset_above_band_gap_eV": 0.09, "onset_of_direct_absorption_at_10_per_μm_eV": 3.98, "direct_absorption_at_589_nm_per_μm": 0, "efficiency_of_an_ideal_solar_cell_0.5_μm_thick_by_direct_absorption_percent": 0.8}, "measured": ["Measured: refractive index 2.3 (orthorhombic, single crystal, greatest principal value, yellow light).", "Measured: refractive index 2.25 (orthorhombic, single crystal, least principal value, yellow light)."], "structure": {"cell": {"a": 11.762, "b": 22.525, "c": 6.885}, "sites": [["Ge", "8a", 0, 0, 0], ["Ge", "16b", 0.1243, 0.1124, 0.2664], ["S", "16b", 0.0497, 0.4258, 0.3032], ["S", "16b", 0.0595, 0.3716, 0.8174], ["S", "16b", 0.0907, 0.2712, 0.4115]], "relaxed_in": "r²SCAN+rVV10", "starting_structure": "a calculated one from the Materials Project"}, "ground_state": {"method": "r²SCAN+rVV10", "program": "dft", "energy_above_hull_meV_per_atom": 6, "magnetic_order": "none"}, "notes_on_the_results": {"notes": ["Every transition is moved up by 0.78 eV, which makes the least direct gap 3.60 eV, as in HSE06. The band gap in HSE06 is 3.53 eV, and without phonons nothing is absorbed between the two.", "The transition across r²SCAN+rVV10's least direct gap, at a point near k = (0, 0.4, 0.21), is weak: its Kane energy 2|p|²/m is 0.21 eV, as a mean over polarisations (0.32 along a, 0.22 along b and 0.09 along c). That is summed over the 2 transitions within about 0.03 eV of the lowest. The first transition at that point whose mean Kane energy is 1 eV or more lies 0.64 eV higher.", "The polarisations' onsets lie close together: their spread, from where one reaches 1 per μm to where all do, is 0.03 eV.", "Up to 11 eV, the mean ε₂, smoothed by 0.1 eV, has peaks of 3.8 at 4.7 eV and 8.9 at 6.3 eV.", "The remaining notes are on the crystal's structure and ground state.", "The crystal's relaxation began in space group P1 with 18 atoms in the primitive cell, and ended within 0.03 Å of the higher symmetry of space group Fdd2.", "The crystal lies 6 meV per atom above another structure of this formula, a measured one (COD 1528803) in space group I-42d."]}, "run_times": {"this_property": ["HSE06 single point with band energies (18 atoms, 24 k-points, bands at 8 k-points): 36 s on 32 vCPUs (AMD EPYC).", "r²SCAN+rVV10 single point with independent-particle optics (18 atoms, 48 k-points, 161 bands, k·p interpolation between the k-points): 48 s on 16 vCPUs (AMD EPYC).", "r²SCAN+rVV10 single point with independent-particle optics (18 atoms, 48 k-points, 1 k-point for the optics, 37 empty bands): 40 s on 16 vCPUs (AMD EPYC).", "Together these used 43 vCPU-minutes."]}}